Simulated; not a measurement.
{"formula": "InAl3As4", "space_group": "P-43m", "property": "a dopant's or impurity's charge states, levels and formation energy", "of": {"defect": "interstitial Cl"}, "series": ["Guests between the atoms in InAl3As4 (P-43m)", "Cl between the atoms in different crystals"], "results": {"r²SCAN": {"method": {"name": "r²SCAN supercell at one k-point, searched from several starting structures in PBEsol, corrected for its size, and set against HSE06's band edges, with the energies of the states that are stable or nearly so from a larger supercell of 96 atoms", "program": "VASP 6.6.1 for the supercells and the alignment of the band edges, and our DFT code for the host's permittivities, gap in HSE06 and competing phases, with our own scripts for the search, the relaxations and the size correction", "known_error": "As it's run here, against 10 measured levels of interstitials (all in Si or Ge), this method was 0.08 eV off on average, or 7% of the gap (18% at worst), where guessing mid-gap is 27% off. Any that it didn't find in the gap (2) count as at its edge. That passed our mark. The tests of the method as it's run here weren't blind: the calculation, and our rules for which values count, were refined after results on those cases had been seen, though nothing was fitted to them. Formation energies were checked only for 8 interstitial 3d metals in Si, and were 0.43 eV (16%) from measured ones on average, and mostly too low.", "formation_energies": "They are VASP's, all lowered by 0.01 eV, which is our DFT code's difference from it on single points at a charge of −1, each with its own elements. That is because VASP's PAW files here are lighter."}, "values": {"host_band_gap_in_HSE06_eV": 2.15, "stable_charges": [1, -1], "transition_levels": [{"charges": "+1/-1", "above_valence_band_eV": 0.96, "below_conduction_band_eV": 1.19}], "formation_energy_with_fermi_level_at_valence_band_top_eV": {"+1": 2.37, "0": 3.63, "-1": 4.28}, "formation_energy_with_fermi_level_in_mid_gap_eV": 3.21, "growth_for_these_energies": {"favours_the_defect": "most", "chemical_potentials_from_elements_at_0_K_eV": {"Cl": -1.96}, "in_equilibrium_with": ["the phases into which the crystal would decompose, in its place", "elemental As", "solid AlAs from the Materials Project", "solid AlCl₃ from the Materials Project"]}, "capture_of_a_carrier": {"charge_before": 0, "captures": "electron", "zero_phonon_line_eV": 1.5, "relaxation_energy_eV": 1.34, "mean_phonon_energy_meV": null, "huang_rhys_factor": null, "classical_barrier_to_nonradiative_capture_eV": null, "emission_peak_if_radiative_eV": null, "emission_width_at_300_K_eV": null}}, "bader_charges": {"method": "Bader's partition of r²SCAN's density in our DFT code, on VASP's structures and spins, in units of e. They are usually much smaller than formal charges.", "by_the_cell's_charge": {"+1": {"guest": -0.74, "nearest_neighbours": [{"element": "Al", "count": 1, "mean_charge": 2.14, "in_the_perfect_crystal": 2.09}, {"element": "As", "count": 1, "mean_charge": -0.81, "in_the_perfect_crystal": -1.78}]}, "−1": {"guest": -1.01, "nearest_neighbours": [{"element": "In", "count": 1, "mean_charge": 0.88, "in_the_perfect_crystal": 0.83}, {"element": "Al", "count": 3, "mean_charge": 2.11, "in_the_perfect_crystal": 2.09}]}}}, "second_code": {"method": "Our DFT code repeated the stable states in r²SCAN as single points on VASP's structures and spins, with its own PAW files and its own energies of the elements. It then searched each for a lower electronic state, with the spin free and the atoms held. The structures, the band edges, any change in a larger supercell and any hydrogen-like estimate are taken from the first calculation, so those aren't checked.", "levels_above_valence_band": {"(+1/−1)": {"VASP_eV": 0.96, "dft_eV": 0.96, "difference_as_percent_of_the_gap": 0.3}}, "formation_energy_from_the_elements_in_mid_gap": {"VASP_eV": 1.26, "dft_eV": 1.25, "difference_as_percent": -0.8}, "search_by_charge": {"+1": "It found no state more than 0.05 eV lower.", "−1": "It found no state more than 0.05 eV lower."}}, "g0w0": {"method": "Our DFT code ran G₀W₀ from r²SCAN, without spin–orbit coupling, on the host's own cell, with a k-mesh of 3×3×3, and on the defect's closed shells, with the supercell's 48 sites and one k-point. A closed shell's quasiparticle gives the level with the atoms held, and our own code corrects that for the cell's size, taking its charge as a point. VASP's energy of the relaxation that follows is added where an electron leaves, and subtracted where one arrives. A level that takes several electrons at once is the mean of its steps. These levels weren't converged in the cell's size or checked against measurements, and a d or f level can depend strongly on the functional from which G₀W₀ starts.", "host's_gap_eV": 2.34, "levels": {"(+1/−1)": {"r²SCAN's_level_as_percent_of_HSE06's_gap": 44, "G₀W₀'s_level_above_its_valence_band_eV": 1.01, "as_percent_of_its_gap": 43, "steps": [{"from_charge": 1, "to_charge": 0, "G₀W₀'s_level_with_the_atoms_held_eV": 2.01, "r²SCAN's_relaxation_energy_eV": 0.59}, {"from_charge": -1, "to_charge": 0, "G₀W₀'s_level_with_the_atoms_held_eV": 0.01, "r²SCAN's_relaxation_energy_eV": 0.67, "doubt": "Relaxed from its copy nearest the initial structure, the final state lies 0.17 eV higher in this supercell, so the relaxation energy is unsure by at least that difference.", "change_in_a_larger_supercell_eV": -0.07}]}}}}, "HSE06": {"method": {"name": "HSE06 supercell at one k-point, with the atoms relaxed from where r²SCAN left them after a search in PBEsol, and corrected for its size, with r²SCAN's changes of energy in a larger supercell of 96 atoms", "program": "Our DFT code, after the semilocal runs in VASP 6.6.1, with our own scripts for the search, the relaxations and the size correction", "known_error": "As it's run here, against 9 measured levels of interstitials (all in Si or Ge), this method was 0.13 eV off on average, or 12% of the gap (28% at worst), where guessing mid-gap is 26% off. Any that it didn't find in the gap (2) count as at its edge. That missed our pass mark, since it lacked over a fifth of the levels. It gave no value for 1 more. The tests of the method as it's run here weren't blind: the calculation, and our rules for which values count, were refined after results on those cases had been seen, though nothing was fitted to them."}, "values": {"host_band_gap_eV": 2.15, "stable_charges": [1, -1], "transition_levels": [{"charges": "+1/-1", "above_valence_band_eV": 0.95, "below_conduction_band_eV": 1.2}]}}, "DD-RSH-CAM": {"method": {"name": "DD-RSH-CAM supercell at one k-point, with the atoms relaxed from where r²SCAN left them after a search in PBEsol, and corrected for its size, with r²SCAN's changes of energy in a larger supercell of 96 atoms", "program": "Our DFT code, after the semilocal runs in VASP 6.6.1, with our own scripts for the search, the relaxations and the size correction", "known_error": "As it's run here, against 9 measured levels of interstitials (all in Si or Ge), this method was 0.23 eV off on average, or 20% of the gap (54% at worst), and mostly too high, where guessing mid-gap is 26% off. Any that it didn't find in the gap (2) count as at its edge. That missed our pass mark, since it lacked over a fifth of the levels. It gave no value for 1 more. The tests of the method as it's run here weren't blind: the calculation, and our rules for which values count, were refined after results on those cases had been seen, though nothing was fitted to them."}, "values": {"host_band_gap_eV": 2.26, "stable_charges": [1, -1], "transition_levels": [{"charges": "+1/-1", "above_valence_band_eV": 1.0, "below_conduction_band_eV": 1.26}]}}}, "agreement": "The functionals r²SCAN, HSE06 and DD-RSH-CAM agree that this defect can turn positive (a donor level) or negative (an acceptor level), and that it is stable at a charge of +1 and −1. A level counts here however deep it is, and needn't dope the crystal. The one level that can be compared is (+1/−1): r²SCAN, HSE06 and DD-RSH-CAM put it 45%, 44% and 44% of the way up their gaps, and differ by 1% of the gap. These results aren't independent: the hybrids start from r²SCAN's structures and spins, or from each other's, and try no other charge, and r²SCAN takes HSE06's band edges.", "formation_energy_from_the_elements_in_mid_gap": {"about": "The guest comes from its element at 0 K, and any atom that it replaces returns to its own, so no compound limits their chemical potentials. The Fermi level is in the middle of HSE06's gap, and each method has its own lowest charge there. The elements have r²SCAN's structures and magnetic orders in each method, but for weak moments and moves worth under 0.05 eV, and any change that r²SCAN found in a larger supercell is added in each. Unless it's noted otherwise, the r²SCAN and rev-vdW-DF2 values are VASP's, shifted by our DFT code's difference from it on single points in r²SCAN. The HSE06 value comes from the same code and supercells as its levels, with no dispersion forces. The rev-vdW-DF2 value comes from single points in VASP on r²SCAN's structures and spins, at each charge within 0.5 eV of the lowest in r²SCAN. HSE06's and rev-vdW-DF2's formation energies haven't been checked against measurements.", "r²SCAN": {"program": "VASP, shifted towards our DFT code", "charge": -1, "energy_eV": 1.25}, "HSE06": {"program": "our DFT code", "charge": -1, "energy_eV": 1.35, "by_charge_with_fermi_level_at_valence_band_top_eV": {"+1": 0.53, "−1": 2.42}}, "rev-vdW-DF2": {"program": "VASP, shifted towards our DFT code", "charge": -1, "energy_eV": 0.97}, "agreement": {"on_the_sign": "they agree", "spread_eV": 0.38, "spread_as_percent_of_the_mean_size": 32}}, "explaining_quantities": {"about": "These are for the first supercell, and the charges that came out stable, except those whose energy is only an estimate. Each functional relaxes from the last one's structure, and stops once it's predicted to gain under 8 meV more (16 in r²SCAN, after its first step), so distances may be a few hundredths of an Å off its own minimum, or still the last one's. One k-point can split bonds that should be equal, by as much as 6% for a soft centre in a narrow gap, and so a splitting of that size doesn't show a real distortion. A guest's move off its site may be false too. Orbitals are Kohn–Sham ones at the supercell's one k-point, which misses the band edges, and count from that functional's own valence-band top with no correction for the cell's charge, so they aren't transition levels. The nearest atoms needn't all be bonded.", "host_band_edges_on_r²SCAN's_structure_with_the_mean_potentials_aligned": {"r²SCAN": {"valence_band_top_eV": 0.0, "conduction_band_bottom_eV": 1.87}, "HSE06": {"valence_band_top_eV": -0.21, "conduction_band_bottom_eV": 1.94}}, "host_static_permittivity_in_r²SCAN_principal_values": [11.2, 11.2, 11.2], "r²SCAN": {"moments_and_shares": "within VASP's atomic spheres", "by_charge": {"+1": {"nearest_atoms_Å": {"Al": [2.22, 3.1], "As": [2.32, 2.98]}, "largest_move_of_a_host_atom_Å": 0.99, "the_cell's_moment_μB": 0, "highest_filled_orbital": {"eV": -0.46, "percent_on_the_guest": 2}, "lowest_empty_orbital": {"eV": 1.66, "percent_on_the_guest": 22}}, "-1": {"nearest_atoms_Å": {"Al": [2.39, 2.4, 2.4], "In": [2.73], "As": [2.97, 2.98, 2.98]}, "largest_move_of_a_host_atom_Å": 0.2, "the_cell's_moment_μB": 0, "highest_filled_orbital": {"eV": -0.2, "percent_on_the_guest": 16}, "lowest_empty_orbital": {"eV": 2.28, "percent_on_the_guest": 1}}}}, "HSE06": {"moments_and_shares": "Hirshfeld's and Voronoi's, in our DFT code", "by_charge": {"+1": {"nearest_atoms_Å": {"Al": [2.22, 3.1], "As": [2.3, 2.98]}, "largest_move_of_a_host_atom_Å": 0.98, "the_cell's_moment_μB": 0, "highest_filled_orbital": {"eV": -0.51, "percent_on_the_guest": 2}, "lowest_empty_orbital": {"eV": 2.15, "percent_on_the_guest": 13}}, "-1": {"nearest_atoms_Å": {"Al": [2.4, 2.4, 2.4], "In": [2.74], "As": [2.96, 2.97, 2.97]}, "largest_move_of_a_host_atom_Å": 0.19, "the_cell's_moment_μB": 0, "highest_filled_orbital": {"eV": -0.26, "percent_on_the_guest": 10}, "lowest_empty_orbital": {"eV": 2.58, "percent_on_the_guest": 1}}}}, "DD-RSH-CAM": {"moments_and_shares": "Hirshfeld's and Voronoi's, in our DFT code", "by_charge": {"+1": {"nearest_atoms_Å": {"Al": [2.22, 3.11], "As": [2.29, 2.98]}, "largest_move_of_a_host_atom_Å": 0.98, "the_cell's_moment_μB": 0, "highest_filled_orbital": {"eV": -0.51, "percent_on_the_guest": 2}, "lowest_empty_orbital": {"eV": 2.26, "percent_on_the_guest": 12}}, "-1": {"nearest_atoms_Å": {"Al": [2.39, 2.4, 2.4], "In": [2.74], "As": [2.96, 2.97, 2.97]}, "largest_move_of_a_host_atom_Å": 0.19, "the_cell's_moment_μB": 0, "highest_filled_orbital": {"eV": -0.27, "percent_on_the_guest": 9}, "lowest_empty_orbital": {"eV": 2.67, "percent_on_the_guest": 1}}}}}, "structure": {"host": {"relaxed_in": "r²SCAN", "relaxed_by": "our DFT code", "cell": {"a": 5.781}, "sites": [["In", "1a", 0, 0, 0], ["Al", "3c", 0, 0.5, 0.5], ["As", "4e", 0.2605, 0.2605, 0.2605]], "starting_structure": "an ordered model of a disordered alloy, made by putting other elements into a structure from the Materials Project or the Crystallography Open Database and relaxing it with the learned potential PET-OMat"}, "defect_in_r²SCAN": {"supercell_vectors_Å": [[-5.781, -5.781, 5.781], [-5.781, 5.781, 5.781], [-5.781, 0.0, -11.561]], "the_16_nearest_atoms_from_the_guest_by_charge_Å": {"+1": [["Al", 1.88, -0.87, 0.8], ["As", -0.33, 1.66, -1.58], ["As", 0.19, -2.19, 2.02], ["Al", -1.55, 2.67, 0.37], ["In", -1.57, -0.46, -2.7], ["As", -2.87, 1.08, 1.76], ["In", -1.35, -0.45, 3.26], ["As", -2.84, -1.94, -0.95], ["Al", -1.3, -3.36, 0.42], ["As", 2.95, 1.04, 1.84], ["As", 3.0, -2.04, -0.99], ["Al", 1.68, 2.58, -2.59], ["As", 0.13, 3.8, 1.76], ["Al", -4.26, -0.42, 0.39], ["Al", 1.5, 2.42, 3.29], ["As", 0.15, -1.93, -3.95]], "-1": [["Al", -1.36, 1.37, -1.41], ["Al", -1.37, -1.42, 1.36], ["Al", 1.42, 1.37, 1.37], ["In", 1.59, -1.57, -1.57], ["As", -0.01, 0.02, 2.97], ["As", -2.98, 0.01, 0.0], ["As", 0.0, 2.98, 0.01], ["As", 0.01, 0.0, -3.09], ["As", 0.01, -3.09, -0.01], ["As", 3.1, 0.0, 0.0], ["As", -2.71, 2.72, 2.71], ["Al", -1.4, 4.37, 1.41], ["Al", -4.37, 1.42, 1.39], ["Al", -1.39, 1.42, 4.37], ["In", 1.51, -1.51, 4.35], ["Al", -1.4, -1.47, -4.41]]}}}, "notes": {"on all the methods": ["Charges from +1 to −1 were calculated, in a supercell of 48 atoms whose images lie 10.0 Å apart. There, at one mean-value k-point, away from Γ, VASP relaxed 98 defect structures with PBEsol, and then, with r²SCAN, the best at each charge that the defect held. A relaxation stops, often at its first step in the second functional, once it is predicted to gain under 4 meV more in the first or 8 meV in the second (16 after its first step), and that gain is counted. One that runs out of steps may have up to 50 meV left. The size correction (after Kumagai and Oba) uses a static permittivity of 11.2. Of the structures in PBEsol, 72 began from random places, at charges of +1, 0 and −1. An earlier best structure at each such charge was also relaxed further in PBEsol, towards a tolerance of 0.2 meV. Where PBEsol left other forms near the best there, the lowest few were relaxed in r²SCAN too. Last, five in PBEsol began from the best structure of a nearby charge. That stage found no clearly lower state that is counted. Since the first supercell's size can decide between close structures, one more of them, at a charge of +1, was relaxed in r²SCAN in a larger one too. No clearly lower state came of that.", "Only its likeliest places and some random ones were calculated, so a lower one may have been missed.", "A guest that takes a host atom's site, and leaves that atom between the others, can count as this defect too, but the search often misses such forms. The values aren't compared with those of the two as separate defects, which may cost less.", "Only the nearest neighbours are listed, so longer bonds may be left out.", "Every value leaves out spin–orbit coupling, which in r²SCAN narrows the host's gap by 0.10 eV (5%).", "The host was relaxed with its symmetry kept. On a coarser k-mesh that both codes took, VASP's gap with the supercell's PAW files differs from our DFT code's in HSE06 by +0.001 eV (+0.0%), and in DD-RSH-CAM by +0.015 eV (+0.7%).", "DD-RSH-CAM's share of exact exchange comes from the electronic permittivity in r²SCAN, and wasn't made self-consistent. Fitted to the screening in the random-phase approximation on r²SCAN's bands, its inverse range is 1.19 Å⁻¹.", "The search can still miss a lower structure. In 91 settled defects of a random sample, twelve further random starting structures at each charge that they held lowered the least energy at some Fermi level by over 0.1 eV in 11, in r²SCAN's first supercell. The median of those falls was 0.4 eV (17% of the gap), and the largest 1.9 eV. Counting unstable charges too, 27 of 424 states fell by over 0.1 eV. This record's search had one more round than was tested there, and how often that still misses a structure wasn't measured.", "To scale any error here, 0.1 eV is 4.6% of this crystal's gap in HSE06. The tests and other runs of ours that the methods' notes cite mostly used earlier builds of the programs."], "on r²SCAN": ["Aligned by the mean electrostatic potential, HSE06's valence-band top lies 0.21 eV below r²SCAN's, and its conduction-band bottom 0.07 eV above r²SCAN's, whose gap is 1.87 eV with the supercell's settings. Unless it is said below, a deep level stays put while those edges move, so its depth changes by that edge's shift.", "With r²SCAN, VASP also relaxed the states that are stable or nearly so in a larger supercell, of 96 atoms whose images lie 14.2 Å apart, and corrected them likewise. That changed their energies by +0.09 eV at +1, +0.09 eV at 0 and +0.01 eV at −1. The results include those changes, while the structures and the relaxation that follows a capture are the first cell's. Any other charge takes the change of the nearest one that was repeated. Counting from the valence-band top, the first cell alone gave (+1/−1) at 0.99 eV.", "The level (+1/−1) takes more than one electron at once (negative U), and there the charge 0 lies 0.30 eV higher.", "At a charge of −1, it has 3 Al at 2.40 Å and 1 In at 2.73 Å. At a charge of +1, it has 1 Al at 2.22 Å and 1 As at 2.32 Å, and one As atom has moved 1.0 Å away from it.", "These energies put the crystal 11 meV per atom above its competing phases of other formulas, which is within the functional's error, so it is taken as level with them, which narrows the chemical potentials' range or fixes them. From its element at 0 K, whatever else that would form, it costs 1.96 eV less.", "At a charge of 0 the defect can capture an electron from the conduction-band bottom, which frees 1.50 eV. The atoms then rearrange, by 18.0 amu^½ Å in mass-weighted distance, and give 1.34 eV to phonons, so the emission peaks at 0.16 eV. Of that relaxation, 0.02 eV is the correction for the cell's size, mostly for the ions' polarisation beyond it. The motion and its forces are only those within the cell. An atom moves by 1.5 Å or more, even to the nearest copy of the final structure. Any error in HSE06's gap passes into these energies. So this capture's relaxation probably includes a step from one well to another, which one pair of parabolas doesn't describe, and no phonon energy, Huang–Rhys factor, barrier or width is given. This capture is at the level (0/−1), 0.65 eV above the valence-band top and 1.50 eV below the conduction-band bottom. That isn't among the levels above, since the state at a charge of 0 misses being stable by 0.30 eV where it comes nearest. In that state, with one unpaired electron and 56% of the atoms' spin on one As, it has 1 Al at 2.15 Å, and one As atom has moved 1.4 Å away from it. By these energies so much of what the capture frees goes to phonons that it would hardly give light, so its peak is only for information. In our tests of an earlier version of this method in GaN, emission peaks were 0.15 to 0.9 eV too low, or 4 to 26% of its gap.", "These further numbers aren't settled. At a charge of 0 the search for a trapped hole found one that is bound by 0.21 eV, but only 21% of it lies on its leading atom. The distortion that traps the hole costs 0.22 eV, so that its light would peak at 1.72 eV.", "Cl₂ is taken as no richer than at 1000 K and 1 bar, and all else is at 0 K.", "The chemical potentials rest on energies at 0 K in r²SCAN, by our DFT code, of the elements, the host and any competing phases, each relaxed within its symmetry and searched for lower magnetic states in small cells. Those phases were picked from lists of known and predicted crystals by earlier calculations and learned potentials' estimates, so one may have been missed. Unmeasured cells that seem to be only the host with a little of the guest weren't counted."], "on HSE06": ["Our DFT code then relaxed the perfect cell and three of the defect's structures in HSE06, on the same lattice. The perfect cell's atoms moved by up to 0.01 Å, which gained 0.00 eV, and the defect's structures were given the same moves beforehand. The valence-band top and the gap of 2.15 eV are HSE06's by our DFT code for the crystal's own cell, whose atoms were relaxed likewise, but on a k-mesh and with its symmetry kept. That hardly changed the gap.", "At each structure's end our DFT code searched for a lower electronic state, with the net spin free. The atoms were held in that search, so it can miss a state that is lower only once they have moved. For the states that count it found none more than 0.03 eV lower.", "With r²SCAN, VASP also relaxed the states that are stable or nearly so in a larger supercell, of 96 atoms whose images lie 14.2 Å apart, and corrected them likewise. That changed their energies by +0.09 eV at +1, +0.09 eV at 0 and +0.01 eV at −1. HSE06 wasn't run in that cell, and its energies at those charges are given the same changes. Any other charge takes the change of the nearest one that was repeated.", "As the Fermi level rises through the gap, the defect's charge goes from +1 to −1. (+1/−1) lies 0.95 eV above the valence-band top and 1.20 eV below the conduction-band bottom. It takes more than one electron at once (negative U), and there the charge 0 lies 0.33 eV higher.", "Counting from the valence-band top, the study from r²SCAN's energies, in the same gap, has (+1/−1) at 0.96 eV.", "At a charge of −1, it has 3 Al at 2.40 Å and 1 In at 2.74 Å. At a charge of +1, it has 1 Al at 2.22 Å and 1 As at 2.30 Å, and one As atom has moved 1.0 Å away from it.", "The defect's own relaxation in HSE06 gained 0.01 eV at +1, 0.01 eV at 0 and 0.01 eV at −1.", "The following capture's numbers are only for information, and aren't settled, since one of its two states isn't counted as stable. At a charge of 0 the defect can capture an electron from the conduction-band bottom, which frees 1.54 eV. The atoms then rearrange, by 17.9 amu^½ Å in mass-weighted distance, and give 1.33 eV to phonons, so the emission peaks at 0.21 eV. An atom moves by 1.5 Å or more, even to the nearest copy of the final structure. Any error in HSE06's gap passes into these energies. So this capture's relaxation probably includes a step from one well to another, which one pair of parabolas doesn't describe, and no phonon energy, Huang–Rhys factor, barrier or width is given. This capture is at the level (0/−1), 0.61 eV above the valence-band top and 1.54 eV below the conduction-band bottom. That isn't among the levels above, since the state at a charge of 0 misses being stable by 0.33 eV where it comes nearest. In that state, with one unpaired electron and 50% of the atoms' spin on one As, it has 1 Al at 2.14 Å, and one As atom has moved 1.3 Å away from it."], "on DD-RSH-CAM": ["Our DFT code then relaxed the perfect cell and three of the defect's structures in DD-RSH-CAM, on the same lattice. The perfect cell's atoms hardly moved. The valence-band top and the gap of 2.26 eV are DD-RSH-CAM's by our DFT code for the crystal's own cell, whose atoms were relaxed likewise, but on a k-mesh and with its symmetry kept. That hardly changed the gap. DD-RSH-CAM's share of exact exchange falls from 100% at short range to 11% at long range, which is the inverse of the crystal's electronic permittivity, and is half way between at 0.4 Å.", "At each structure's end our DFT code searched for a lower electronic state, with the net spin free. The atoms were held in that search, so it can miss a state that is lower only once they have moved. For the states that count it found none more than 0.03 eV lower.", "With r²SCAN, VASP also relaxed the states that are stable or nearly so in a larger supercell, of 96 atoms whose images lie 14.2 Å apart, and corrected them likewise. That changed their energies by +0.09 eV at +1, +0.09 eV at 0 and +0.01 eV at −1. DD-RSH-CAM wasn't run in that cell, and its energies at those charges are given the same changes. Any other charge takes the change of the nearest one that was repeated.", "As the Fermi level rises through the gap, the defect's charge goes from +1 to −1. (+1/−1) lies 1.00 eV above the valence-band top and 1.26 eV below the conduction-band bottom. It takes more than one electron at once (negative U), and there the charge 0 lies 0.34 eV higher.", "Counting from the valence-band top, the study from r²SCAN's energies, in HSE06's gap of 2.2 eV, has (+1/−1) at 0.96 eV. That puts (+1/−1) 1.19 eV below HSE06's conduction-band bottom.", "At a charge of −1, it has 3 Al at 2.40 Å and 1 In at 2.74 Å. At a charge of +1, it has 1 Al at 2.22 Å and 1 As at 2.29 Å, and one As atom has moved 1.0 Å away from it.", "The defect's own relaxation in DD-RSH-CAM gained 0.01 eV at +1, 0.00 eV at 0 and 0.00 eV at −1.", "The following capture's numbers are only for information, and aren't settled, since one of its two states isn't counted as stable. At a charge of 0 the defect can capture an electron from the conduction-band bottom, which frees 1.60 eV. The atoms then rearrange, by 18.0 amu^½ Å in mass-weighted distance, and give 1.33 eV to phonons, so the emission peaks at 0.27 eV. Of that relaxation, 0.02 eV is the correction for the cell's size, mostly for the ions' polarisation beyond it. The motion and its forces are only those within the cell. An atom moves by 1.5 Å or more, even to the nearest copy of the final structure. Any error in DD-RSH-CAM's gap passes into these energies. So this capture's relaxation probably includes a step from one well to another, which one pair of parabolas doesn't describe, and no phonon energy, Huang–Rhys factor, barrier or width is given. This capture is at the level (0/−1), 0.66 eV above the valence-band top and 1.60 eV below the conduction-band bottom. That isn't among the levels above, since the state at a charge of 0 misses being stable by 0.34 eV where it comes nearest. In that state, with one unpaired electron and 49% of the atoms' spin on one As, it has 1 Al at 2.14 Å, and one As atom has moved 1.4 Å away from it."]}, "run_times": ["HSE06 single point, with a search for lower states, in our DFT code, 2 runs (48 to 49 atoms): 79 to 164 s each on 8 vCPUs (AMD EPYC).", "HSE06 relaxation, with a search for lower states, in our DFT code, 5 runs (48 to 49 atoms): 103 to 621 s each on 8 vCPUs (AMD EPYC, Intel Xeon).", "HSE06 band edges of the host in our DFT code, 2 runs (8 atoms): 9 to 19 s each on 16 vCPUs (AMD EPYC, Intel Xeon).", "HSE06 relaxation of the host's own cell in our DFT code (8 atoms): 13 s on 8 vCPUs (AMD EPYC).", "DD-RSH-CAM single point, with a search for lower states, in our DFT code, 2 runs (48 to 49 atoms): 113 to 295 s each on 8 vCPUs (AMD EPYC, Intel Xeon).", "DD-RSH-CAM relaxation, with a search for lower states, in our DFT code, 5 runs (48 to 49 atoms): 132 to 381 s each on 8 vCPUs (AMD EPYC).", "DD-RSH-CAM band edges of the host in our DFT code, 2 runs (8 atoms): 11 to 12 s each on 16 vCPUs (AMD EPYC).", "DD-RSH-CAM relaxation of the host's own cell in our DFT code (8 atoms): 19 s on 8 vCPUs (AMD EPYC).", "HSE06 single point of a reference in our DFT code (2 atoms): 5 s on 8 vCPUs (AMD EPYC).", "r²SCAN single point, with a search for lower states, in our DFT code, 3 runs (48 to 49 atoms): 26 to 66 s each on 8 vCPUs (AMD EPYC, Intel Xeon).", "r²SCAN single point of a reference in our DFT code (2 atoms): 3 s on 8 vCPUs (AMD EPYC).", "G₀W₀ of the host in our DFT code (8 atoms): 47 s on 16 vCPUs (Intel Xeon).", "G₀W₀ of a doped supercell in our DFT code, 2 runs (49 atoms): 47 to 97 s each on 16 vCPUs (AMD EPYC)."]}